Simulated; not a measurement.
{"formula": "In3PO4", "space_group": "P6_3", "property": "point defect", "of": {"defect": "S on O's site", "site": ["O", "2b", "1/3", "2/3", 0.1896]}, "method": {"name": "HSE06 supercell at one k-point, with the atoms held where r²SCAN left them after a search in PBEsol, and corrected for its size", "program": "VASP 6.6.1, with our DFT code for the band gap and the permittivities, our DFT code for the step to the valence-band top, and pydefect 0.10.1 for the correction", "known_error": "This sort of defect wasn't checked systematically, but donors' levels deeper than 0.1 eV were 0.3 eV from measured ones on average, and anion vacancies' 0.5 eV. Any check of this hybrid's levels against measurement, here or in the notes, used r²SCAN's step from the supercell's highest filled level to the valence-band top. None was repeated with the hybrid's own step, which is used here. That step is calculated in our DFT code, and is taken to be the same in VASP."}, "notes": ["An electron that might trap itself beside it wasn't sought. Only the nearest neighbours are listed, so longer bonds may be left out.", "The remaining notes are on the crystal's structure and ground state.", "The gap of an oxide of Zn, Cd, In or tetravalent Sn in r²SCAN is often half the real one."], "caution": "Some of these results are doubtful; see the notes after them.", "structure": {"cell": {"a": 8.324, "c": 4.835}, "sites": [["In", "6c", 0.0871, 0.351, 0], ["P", "2b", "1/3", "2/3", 0.5107], ["O", "2b", "1/3", "2/3", 0.1896], ["O", "6c", 0.1319, 0.5513, 0.6177]], "relaxed_in": "r²SCAN", "starting_structure": "a calculated one, made by putting other elements into a structure from the Materials Project or the Crystallography Open Database and relaxing it with the learned potential PET-OMat"}, "values": {"host_band_gap_eV": 1.18, "stable_charges": [0, -2], "further_charges_may_be_stable": true, "transition_levels": [{"charges": "0/-2", "above_valence_band_eV": 1.09, "below_conduction_band_eV": 0.09}]}, "ground_state": {"method": "r²SCAN", "program": "our DFT code", "energy_above_hull_meV_per_atom": 51, "magnetic_order": "none"}, "notes_on_the_results": {"notes": ["Charges from +2 to −2 were calculated, in a supercell of 48 atoms whose images lie 9.6 Å apart. There, at one mean-value k-point, away from Γ, VASP relaxed 16 defect structures with PBEsol, and then, with r²SCAN, the best at each charge that the defect held. A relaxation stops, often at its first step in the second functional, once it is predicted to gain under 4 meV more in the first or 8 meV in the second, and that gain is counted. One that runs out of steps may have up to 50 meV left. The size correction (after Kumagai and Oba) uses a static permittivity of 19.4 to 19.8 by axis. Of two sites it is on the one that is lowest at a charge of 0, by 0.01 eV in PBEsol. Its other charges were started only there, and on another site its levels may differ.", "VASP then ran HSE06 on three of the defect's structures and on the perfect cell, with the atoms held. Those are the states that were stable in r²SCAN or might become so, and the hybrid hasn't tested any other charge. The valence-band top is the perfect cell's highest level, moved by HSE06's own step from its k-point to the true top, and the gap of 1.2 eV is HSE06's by our DFT code. The step from the perfect cell's highest filled level to the valence-band top is 0.30 eV, by two HSE06 runs in our DFT code on r²SCAN's structures: the perfect supercell at its one k-point, and the crystal's own cell on a k-mesh. Having only one k-point shifts that level, usually downwards through the exact exchange, and counting the step from it cancels that error.", "As the Fermi level rises through the gap, the defect's charge goes from 0 to −2. (0/−2) lies 1.09 eV above the valence-band top and 0.09 eV below the conduction-band bottom. It takes more than one electron at once, but there the charge −1 lies 0.08 eV higher, so near that a negative U isn't shown. No positive state was found to be stable in the gap.", "Counting from the valence-band top, the study from r²SCAN's energies, in the same gap, has (0/−2) at 1.08 eV.", "At a charge of 0, it has 1 P at 2.03 Å and 2 In at 2.79 to 2.82 Å, where O had 1 P at 1.55 Å and 2 In at 2.56 Å. At a charge of −2, it has 1 P at 2.03 Å and 1 In at 2.81 Å, where O had 1 P at 1.55 Å and 1 In at 2.56 Å.", "That near the conduction-band bottom, and at so high a charge, (0/−2) may not lie in the gap at all, given the error of the correction for the cell's size."]}, "run_times": {"this_property": ["Our DFT code, r²SCAN single point (16 atoms, 45 k-points): 10 s on 4 vCPUs (Intel Xeon).", "Our DFT code, HSE06 single point with band energies (16 atoms, 96 k-points, bands at 4 k-points): 3.0 min on 16 vCPUs (AMD EPYC).", "Our DFT code, r²SCAN single point with band energies (16 atoms, 96 k-points, bands at 4 k-points): 21 s on 4 vCPUs (AMD EPYC).", "Our DFT code, r²SCAN DFPT Γ-point phonons, permittivity and Born charges with their ground state (16 atoms, 96 k-points, further k-points of its own for the field's response): 85 s on 16 vCPUs (AMD EPYC).", "pydefect, finite-size charge corrections, 16 runs: 2 to 4 s each on 4 vCPUs (Intel Xeon), summing to 37 s.", "Our DFT code, HSE06 single point of the perfect supercell for the step to the valence-band top (48 atoms, 1 k-point): 39 s on 16 vCPUs (Intel Xeon).", "Our DFT code, HSE06 single point with band edges for the step to the valence-band top (16 atoms, 80 k-points): 73 s on 16 vCPUs (Intel Xeon).", "Its runs, timed or not, include those on the perfect crystal, and the semilocal search for the defect's structures."]}}